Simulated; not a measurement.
{"formula": "BaV2O6·H2O", "space_group": "P2_12_12_1", "property": "an insulator's quasiparticle gap, as photoemission measures it", "method": {"name": "G₀W₀, starting from the crystal as relaxed in r²SCAN", "program": "dft", "settings": {"start": "HSE06"}, "as_run": ["G₀W₀ from HSE06, by the DFT code, on the structure that r²SCAN relaxed in the DFT code, with the screening's full dependence on frequency and without spin–orbit coupling or phonons."], "by_quantity": ["band gap, least direct gap: G₀W₀ from HSE06"], "in_general": "One step of many-body perturbation theory corrects a starting functional's band edges for screened exchange and correlation. Excitons, phonons and spin–orbit coupling, which usually lower absorption edges, are left out. Started from r²SCAN it averaged 0.1 eV above 24 simple solids' measured gaps, and started from HSE06 0.3, scattering by 0.2. Those tests extrapolated the basis, where this calculation takes the DFT code's correction for it, and their errors needn't hold where compact d or f levels form a band edge. The DFT code calculates the quasiparticle levels. Our own scripts extrapolate them in k-points, apply the DFT code's correction for the incomplete basis, interpolate the corrections onto the crystal's denser bands, and for heavy atoms may estimate spin–orbit coupling from its effect in r²SCAN."}, "notes": ["G₀W₀ from HSE06, by the DFT code, on the structure that r²SCAN relaxed in the DFT code, with the screening's full dependence on frequency and without spin–orbit coupling or phonons."], "caution": "Some of these results are doubtful; see the notes after them.", "values": {"band_gap_by_G₀W₀_from_HSE06_in_eV": 5.73, "least_direct_gap_by_G₀W₀_from_HSE06_in_eV": 5.79, "excess_of_the_least_direct_gap_over_the_band_gap_by_G₀W₀_from_HSE06_in_eV": 0.05}, "structure": {"cell": {"a": 7.39, "b": 8.996, "c": 9.797}, "sites": [["Ba", "4a", 0.237, 0.1051, 0.4737], ["V", "4a", 0.0308, 0.7708, 0.6769], ["V", "4a", 0.2215, 0.4971, 0.4918], ["O", "4a", 0.0075, 0.2373, 0.6607], ["O", "4a", 0.0558, 0.5956, 0.5911], ["O", "4a", 0.1023, 0.3818, 0.3954], ["O", "4a", 0.1051, 0.8598, 0.3353], ["O", "4a", 0.1419, 0.6041, 0.0848], ["O", "4a", 0.1573, 0.3734, 0.8896], ["O", "4a", 0.2139, 0.8733, 0.6705], ["H", "4a", 0.0156, 0.8719, 0.2628], ["H", "4a", 0.152, 0.7599, 0.3258]], "relaxed_in": "r²SCAN", "starting_structure": "one from the Crystallography Open Database (Avtamonova et al., Izvestiya Akademii Nauk SSSR, Neorganicheskie Materialy, 1988), to which we added H by geometry"}, "notes_on_the_results": {"notes": ["Band gap by G₀W₀: 5.73 eV, indirect, from Γ to the zone-boundary point k = (0.5, 0.5, 0). The least direct gap is 5.79 eV, at Γ. Other k-points, in another valley or along a flat band, lie so near an edge in energy that whether the gap is direct is too close to tell. Taken at face value, the valence band is 0.03 eV lower at a point near k = (0.25, 0.25, 0) than at Γ, and the conduction band is 0.02 eV higher at the zone-boundary point k = (0.5, 0, 0) than at the zone-boundary point k = (0.5, 0.5, 0). Here k is in the reciprocal axes of the conventional cell.", "In HSE06, G₀W₀'s two edge states lie 4.74 eV apart. With bare exact exchange in place of HSE06's exchange and correlation they would lie 15.3 eV apart, so screening takes back 9.5 eV. The quasiparticles' weights Z are 0.77 at the top and 0.78 at the bottom.", "Convergence: 12 k-points, with the screening and the empty bands cut off at 100 eV, give an unconverged 6.02 eV between the final edge states. Extrapolating the mesh, from 4 and 12 points, changes that by −0.01 eV. The DFT code's own correction for the incomplete basis, taken from two further runs on that finer mesh, one without it and one with it and with the program's own choice of bands and screening cutoff, changes those states' separation by −0.28 eV. The numerical error is about ±0.25 eV, mostly from the basis. That error's share from the basis isn't measured for this crystal, but is taken as 40% of the correction, and at least 0.25 eV.", "The compact d levels of V converge very slowly with the basis in GW, so where they form a band edge, the gap rests on the DFT code's correction for that basis, and may be off by a few tenths of an eV. But its accuracy isn't established for V, where the error may be larger. Spin–orbit coupling changes r²SCAN's gap by under 0.02 eV."], "on_the_method": {"caveats": ["The compact d levels of V converge very slowly with the basis in GW, so where they form a band edge, the gap rests on the DFT code's correction for that basis, and may be off by a few tenths of an eV. But its accuracy isn't established for V, where the error may be larger.", "The numerical error is about ±0.25 eV, mostly from the basis. That error's share from the basis isn't measured for this crystal, but is taken as 40% of the correction, and at least 0.25 eV."], "uncertainty_of_the_calculation": {"band gap": "0.25 eV"}}}, "run_times": {"this_calculation": ["G₀W₀@HSE06 quasiparticle energies with their ground state (48 atoms, 4 k-points, 1,639 bands, 100 eV screening cutoff): 1.9 min on 16 vCPUs (AMD EPYC).", "G₀W₀@HSE06 quasiparticle energies with their ground state (48 atoms, 12 k-points, 1,639 bands, 100 eV screening cutoff): 8.6 min on 60 vCPUs (AMD EPYC).", "G₀W₀@HSE06 quasiparticle energies without the basis correction, with their ground state (48 atoms, 12 k-points, 1,639 bands, 100 eV screening cutoff): 6.4 min on 16 vCPUs (Intel Xeon).", "G₀W₀@HSE06 quasiparticle energies with the basis correction, with their ground state (48 atoms, 12 k-points, 1,032 bands, 100 eV screening cutoff): 5.7 min on 16 vCPUs (Intel Xeon).", "r²SCAN single point with band energies, 2 runs (48 atoms, 3×3×3 k-mesh): 16 s (bands at 1 k-point) and 19 s (bands at 4 k-points) on 16 vCPUs.", "r²SCAN+SOC single point with band energies (48 atoms, 3×3×3 k-mesh, with a search for the band edges over many further k-points): 92 s on 16 vCPUs (Intel Xeon).", "Together these used 13 vCPU-hours."]}}